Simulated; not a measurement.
{"formula": "FeTaTe4", "space_group": "C2/m", "property": "relaxed structure and formation energy", "method": {"name": "r²SCAN+rVV10", "program": "dft", "known_error": "On layered crystals in our tests, it missed measured formation enthalpies by 0.08 eV per atom and volumes by 1.9% on average. Its competing phases and elements may have used any of our builds. Put on one zero, their energies agreed within 0.13 meV per atom in nine of ten, but about one magnetic run in fifty ended in another state."}, "notes": ["A learned potential took the relaxation's first steps, and DFT finished it. No distortion of lower symmetry was looked for, except any that an order of spins or orbitals brings, so the crystal may be unstable against one.", "The values with spin–orbit coupling rest on a further run, with no atom moved and the spins started along c. All the others leave it out.", "The hull is built from a list of measured and predicted phases of these elements, in the same method. Most of those were relaxed by a learned potential and then loosely by DFT, which in a few left the potential's cell as it was.", "In our tests the cohesive energies of 22 transition metals missed by 0.4 eV per atom on average, and a compound carries its elements' errors in proportion.", "A label such as Te1 counts that element's sites, in the structure's order.", "The formation energy is relative to ferromagnetic bcc Fe, bcc Ta and trigonal Te.", "r²SCAN+rVV10 can give a metal moments that are too large, or that the real one lacks, and can choose the wrong order."], "caution": "Some of these results are doubtful; see the notes after them.", "structure": {"cell": {"a": 15.408, "b": 3.668, "c": 12.569, "beta": 119.96}, "sites": [["Fe", "4i", 0.2428, 0, 0.3476], ["Ta", "4i", 0.2453, 0, 0.8339], ["Te", "4i", 0.141, 0, 0.9738], ["Te", "4i", 0.1564, 0, 0.4864], ["Te", "4i", 0.3928, 0, 0.7819], ["Te", "4i", 0.3972, 0, 0.3121]], "relaxed_in": "r²SCAN+rVV10", "before_relaxation": {"source": "a calculated one from the Open Quantum Materials Database", "space_group": "C2/m", "cell": {"a": 15.32, "b": 3.696, "c": 12.43, "beta": 119.71}, "sites": [["Fe", "4i", 0.2412, 0, 0.3452], ["Ta", "4i", 0.2441, 0, 0.8293], ["Te", "4i", 0.1405, 0, 0.9748], ["Te", "4i", 0.1607, 0, 0.4909], ["Te", "4i", 0.3931, 0, 0.7761], ["Te", "4i", 0.3994, 0, 0.3157]]}}, "values": {"formation_energy_eV_per_atom": -0.251, "energy_above_hull_meV_per_atom": 20, "cohesive_energy_eV_per_atom": 4.13, "band_gap_eV": 0.0, "states_at_fermi_level_per_eV_per_atom": 0.23, "unenhanced_sommerfeld_coefficient_mJ_per_K2_per_mol_of_atoms": 0.55, "density_g_per_cm3": 8.07, "volume_Å3_per_atom": 25.64, "magnetic_order": "antiferromagnetic", "kind_of_order_is_decided_in_this_method": true, "net_moment_μB_per_formula_unit": 0.0, "formation_energy_with_spin_orbit_eV_per_atom": -0.249, "band_gap_with_spin_orbit_eV": 0.0, "states_at_fermi_level_with_spin_orbit_per_eV_per_atom": 0.27, "dimensions_of_bonding": 2, "is_polar": false, "nearest_neighbours_Å": {"Fe–Te": 2.63, "Ta–Te": 2.66}, "neighbours": {"Fe": "6 Te (3 at 2.63, 2 at 2.64 and 1 at 2.67 Å) and 2 Ta at 3.00 Å [FeTe₆ octahedron, angles 77 to 114°]", "Ta": "6 Te at 2.66 to 2.92 Å, 2 Fe at 3.00 Å and 2 Ta at 3.67 Å [TaTe₆ octahedron, angles 77 to 109°; 1 more Te at 3.87 Å]", "Te1": "3 Ta (2 at 2.84 and 1 at 2.92 Å)", "Te2": "3 Fe (2 at 2.63 and 1 at 2.67 Å)", "Te3": "2 Fe at 2.64 Å and 1 Ta at 2.66 Å", "Te4": "1 Fe at 2.63 Å and 2 Ta at 2.74 Å"}, "shortest_distances_of_other_pairs_Å": {"Fe–Fe": 3.67}, "lowest_mixture_of_other_formulas": [{"formula": "FeTaTe3", "space_group": "P2_1/m", "share_of_atoms": 0.556, "formation_energy_eV_per_atom": -0.307}, {"formula": "TaTe4", "space_group": "P4/ncc", "share_of_atoms": 0.278, "formation_energy_eV_per_atom": -0.297, "structure_is_from": "the Materials Project"}, {"formula": "FeTe2", "space_group": "Pnnm", "share_of_atoms": 0.167, "formation_energy_eV_per_atom": -0.103, "structure_is_from": "the Materials Project"}], "energy_above_that_mixture_meV_per_atom": 20}, "measured": ["Measured: density 8.427 g/cm³ (α, single crystal, 85 K, single-crystal X-ray diffraction).", "Measured: density 8.461 g/cm³ (α, single crystal, 95 K, single-crystal X-ray diffraction)."], "notes_on_the_results": {"notes": ["The states at the Fermi level are averaged over about 0.1 eV. Its bands overlap so little that this average may be what gives it most of them, so they and the Sommerfeld coefficient are only rough.", "Through its 6 Te, Fe shares edges with 4 Fe and 2 Ta. Through its 6 Te, Ta shares edges with 2 Fe and 4 Ta.", "The strongest bonds, judged by their lengths, form layers, and the shortest contact between those is Te–Te at 3.82 Å.", "Another structure of this formula, one built by analogy with a form of TaRuTe₄, in space group Pmn2_1, is level with the crystal, and has nearly the same volume.", "It has no gap, as the valence and conduction bands overlap, by at least 0.07 eV.", "With spin–orbit coupling it has no gap, as the valence and conduction bands overlap by at least 0.03 eV. Without it there is none, as they overlap by at least 0.07 eV. The two overlaps come from different k-points, so a change in them needn't all be the coupling's."]}, "run_times": {"relaxation_and_ground_state": ["The learned potential PET-OMat, first guess at the structure, which DFT may not use (12 atoms): 12 s on 4 vCPUs (AMD EPYC).", "r²SCAN+rVV10 single point (12 atoms, 40 k-points, spin-polarised): 17 s on 4 vCPUs (AMD EPYC).", "r²SCAN+rVV10 single point, 25 runs (light settings): from 6 s (12 atoms, 225 k-points) to 2.4 min (48 atoms, 60 k-points, spin-polarised) on 16 vCPUs, summing to 15 min.", "r²SCAN+rVV10 relaxation, 5 runs (spin-polarised): from 33 s (12 atoms, 144 k-points, 5 steps) to 90 s (24 atoms, 192 k-points, 6 steps) on 16 vCPUs (AMD EPYC), summing to 4.5 min.", "r²SCAN+rVV10 single point, 3 runs (12 atoms, spin-polarised, light settings): from 35 s (160 k-points) to 40 s (144 k-points) on 16 vCPUs (AMD EPYC), summing to 1.9 min.", "r²SCAN+rVV10 single point with band energies, 3 runs (24 atoms, 192 k-points, spin-polarised): from 72 s (bands at 45 k-points) to 2.2 min (bands at 130 k-points) on 16 vCPUs (AMD EPYC), summing to 5.5 min.", "r²SCAN+rVV10 single point with density of states (24 atoms, 45 k-points, 360-point k-mesh for the density of states, spin-polarised): 1.8 min on 16 vCPUs (AMD EPYC).", "r²SCAN+rVV10+SOC single point with density of states (24 atoms, 45 k-points, 360-point k-mesh for the density of states): 29 min on 16 vCPUs (AMD EPYC).", "r²SCAN+rVV10+SOC single point with band energies (24 atoms, 45 k-points, bands at 14 k-points): 1.8 min on 16 vCPUs (AMD EPYC).", "Together these used 16 vCPU-hours."]}}